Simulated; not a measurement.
{"fragment": "Ru(Me-amd)2(CO)", "formula": "RuC9H18N4O", "abbreviations": {"Me-amd": "N,N'-dimethylacetamidinate, C4H9N2"}, "face": "CsCl-type RuSi(110)", "about": "Part of a network of reactions for the thermal atomic layer deposition of RuSi on itself. The slab was cut from the crystal at rev-vdW-DF2's lattice (a = 2.931 Å), and is 6.3 Å thick, with its lowest 50% of atoms held and Ru and Si outermost. In rev-vdW-DF2 it had the lowest surface energy of 8 endings of 5 low-index faces that aren't polar, each in its smallest cell, at chemical potentials midway between those of the film's equilibria with its two neighbouring solids. In rev-vdW-DF2's tests of this slab with Cl, CO and an adatom, a finer k-mesh than the energies' moved an energy of adsorption by up to 0.03 eV (1.5%), a wider cell (where the site was the same) by 0.02 eV (1.1%), and more held layers by 0.04 eV (2.2%), where the percentages are of those energies' mean size. The film is taken to be this form of the crystal, though it may grow in another, or be amorphous.", "method": "Plane-wave PAW DFT. rev-vdW-DF2 made the structures and vibrations, from starts that learned potentials proposed, and r²SCAN+rVV10, optB88-vdW and RPBE are single points on those structures. optB88-vdW is close kin to rev-vdW-DF2, so their agreement shows little, and RPBE has no dispersion, so it binds large fragments too weakly. A star marks what is adsorbed. Each fragment is alone in its cell on a clean face, where a film that grows is crowded and rough. Energies are electronic, with no zero-point energy unless they say so. The slab is Ru56Si56, with its lowest 56 atoms held, in a cell of 1.70 nm² by 25 Å, with a dipole correction. Its k-mesh is 2×2 shifted for structures and 3×3 for energies, which are extrapolated from a Gaussian smearing of 0.2 eV. Each energy had a search for lower electronic states. rev-vdW-DF2's also tested for a magnet, and the other methods have spin only where it found one. Free molecules and solids were relaxed in rev-vdW-DF2 too, in cells and meshes of their own, and each method has one cutoff for them and the slab. Atoms count as bonded within 1.22 times the sum of their covalent radii plus 0.1 Å, and hollows of different stacking aren't told apart. Wavenumbers are with the slab held still, so by the reduced mass the stretch of a bond to one of its atoms is too low, by up to about half where that atom is much the lighter.", "search": "The learned potential PET-MAD relaxed 112 starts, which were made by docking it at random sites. It then tried 96 changes to the lowest. Another learned potential relaxed 144 more starts. DFT relaxed 2 of the proposed structures.", "known_errors": ["Against 9 binding energies of H, O and small molecules on Ru, Rh and Ir, derived from measurements, the mean absolute error was 0.33 eV (29% of the mean size) in rev-vdW-DF2, 0.49 (43%) in r²SCAN+rVV10, 0.33 (29%) in optB88-vdW and 0.29 (25%) in RPBE. In rev-vdW-DF2, all of them were too strong. RPBE's error is mostly that of NH₃ and two alkanes, which it binds too weakly or not at all. In rev-vdW-DF2, 7 differences between them of over 0.2 eV (0.61 on average) were 25% off, and 100% had the right sign. So rev-vdW-DF2 missed our pass mark (0.2 eV and 25%, with differences under 50% off and 85% right in sign). Trends between faces are barely tested. No measured case had a halogen, a precursor or a large ligand, or was on Mo or a compound.", "In all 26 whole reactions that were checked against tabulated enthalpies (of metal halides, carbonyls and RuO₄), all four methods put the way from the gaseous precursor to the film too far uphill, by a mean 1.6 to 1.9 eV a molecule (47% to 57% of the mean size). Their spread doesn't show this error, and how it's shared among the steps is unknown.", "A random 75 early fragments were searched again, about three times as hard and from another seed. In rev-vdW-DF2 that found a state over 0.1 eV lower (3% of a mean formation energy) in 6 of them, by at most 0.8 eV. The larger ones among them had had about 50 to 65 starts on PET-MAD, where later ones have 112."], "first_starts_that_became_something_else_on_PET-MAD": {"Ru(Me-amd)2* + CO*": 3, "Ru(CH3NC(CH3)N(CH3)CO)(Me-amd)*": 1}, "formation_energy_eV": {"reaction": "Ru(solid) + 9 CH4(g) + 4 NH3(g) + H2O(g) → Ru(Me-amd)2(CO)* + 16 H2(g)", "rev-vdW-DF2": 8.34, "r²SCAN+rVV10": 9.52, "optB88-vdW": 8.0, "RPBE": 13.29, "range": "5.29 eV, 54% of their mean size (1.52 eV without RPBE)", "signs": "agree"}, "in_rev-vdW-DF2": {"bonded": "Ru to 2 Ru and 2 Si; N to 1 Ru (×4)", "bonds_to_the_slab_Å": {"Ru1–Si(s)": [2.31, 2.59], "Ru1–Ru(s)": [2.79, 2.79], "N6–Ru(s)": [2.15], "N12–Ru(s)": [2.15], "N21–Ru(s)": [2.15], "N27–Ru(s)": [2.15]}, "own_bonds_Å": {"C2–N6": 1.47, "N6–C7": 1.31, "C7–C8": 1.51, "Ru1–N12": 2.14, "C7–N12": 1.41, "N12–C13": 1.49, "Ru1–N21": 2.14, "C17–N21": 1.49, "N21–C22": 1.41, "C22–C23": 1.51, "C22–N27": 1.31, "N27–C28": 1.47, "Ru1–C32": 1.87, "C32–O33": 1.17}, "bader_charge_e": -0.8, "bader_charges_e": {"Ru1": 0.21, "C2": 0.31, "N6": -1.08, "C7": 0.92, "C8": 0.02, "N12": -0.99, "C13": 0.29, "C17": 0.3, "N21": -0.99, "C22": 0.92, "C23": 0.02, "N27": -1.08, "C28": 0.31, "C32": 0.84, "O33": -1.13}, "work_function_eV": {"clean": 5.13, "with_it": 3.78}, "d_band_centre_of_the_bonded_atoms_when_clean_eV": -1.32, "largest_move_of_a_slab_atom_Å": 0.3, "wavenumbers_cm-1": "57 62 72 96 104 112 114 118 125 145 168 173 195 199 200 214 218 230 235 266 270 279 283 294 302 376 377 405 407 443 465 467 481 482 533 535 558 558 614 615 790 791 951 952 986 989 1000 1002 1061 1064 1075 1076 1090 1092 1099 1100 1125 1126 1240 1241 1343 1347 1366 1377 1392 1394 1401 1408 1411 1417 1429 1431 1434 1436 1441 1446 1460 1468 1500 1505 1911 2906 2907 2914 2917 2939 2943 2972 2973 2994 2996 3003 3004 3019 3021 3022 3024 3060 3061", "poses_and_their_eV_above_it_on_the_structures_mesh": [["Ru to 2 Ru and 2 Si; N to 1 Ru (×4)", 0.0], ["Ru to 2 Ru and 2 Si; N to 1 Ru (×2); N to 1 Si; C to 1 Ru", 0.18]], "structure_Å": "Ru1 0.00 0.00 1.77; C2 -2.16 -4.07 2.88; H3 -2.72 -4.75 2.23; H4 -1.71 -4.67 3.69; H5 -2.89 -3.37 3.33; N6 -1.15 -3.36 2.09; C7 -0.28 -2.65 2.76; C8 -0.34 -2.57 4.27; H9 0.16 -1.67 4.64; H10 0.14 -3.45 4.73; H11 -1.38 -2.54 4.61; N12 0.78 -1.96 2.12; C13 2.06 -2.06 2.88; H14 1.97 -1.74 3.92; H15 2.42 -3.11 2.85; H16 2.80 -1.42 2.39; C17 -1.25 2.64 2.87; H18 -0.40 3.12 2.38; H19 -0.98 2.44 3.92; H20 -2.12 3.33 2.84; N21 -1.58 1.40 2.12; C22 -2.58 0.63 2.75; C23 -2.52 0.54 4.26; H24 -1.51 0.72 4.63; H25 -3.19 1.28 4.73; H26 -2.84 -0.45 4.61; N27 -3.55 0.04 2.09; C28 -4.54 -0.69 2.89; H29 -5.36 -1.01 2.23; H30 -4.96 -0.06 3.68; H31 -4.11 -1.60 3.34; C32 1.09 0.77 3.08; O33 1.79 1.27 3.86; Si(s) -1.46 -1.01 -0.11; Si(s) 1.23 0.91 0.04; Ru(s) 1.02 -1.89 -0.01; Ru(s) -1.44 1.59 -0.02; Ru(s) -1.38 -3.49 -0.04; Ru(s) -3.79 -0.08 -0.04"}, "run_times": ["a search for a fragment's poses with the learned potential PET-MAD (145 atoms): 1,674 s on 16 vCPUs (Intel Xeon).", "relaxations with a learned potential, and not DFT (145 atoms): 39 s on one shared H100.", "rev-vdW-DF2 relaxation of a slab, 3 runs (112 to 145 atoms): 51 to 603 s each on 16 vCPUs (AMD EPYC).", "rev-vdW-DF2 single point on a slab, with a search for lower electronic states, 3 runs (112 to 145 atoms): 32 to 597 s each on 16 vCPUs (AMD EPYC, Intel Xeon).", "r²SCAN+rVV10 single point on a slab, with a search for lower electronic states, 2 runs (112 to 145 atoms): 232 to 371 s each on 16 vCPUs (AMD EPYC).", "optB88-vdW single point on a slab, with a search for lower electronic states, 2 runs (112 to 145 atoms): 64 to 134 s each on 16 vCPUs (AMD EPYC, Intel Xeon).", "RPBE single point on a slab, with a search for lower electronic states, 2 runs (112 to 145 atoms): 51 to 114 s each on 16 vCPUs (AMD EPYC).", "rev-vdW-DF2 force constants of an adsorbate by finite differences in the DFT code, 6 runs (145 atoms): 931 to 2,337 s each on 16 vCPUs (AMD EPYC, Intel Xeon)."]}